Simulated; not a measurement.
{"formula": "FeIrBr6", "space_group": "P-31c", "property": "phonon spectrum", "method": {"name": "harmonic phonons by finite displacements in r²SCAN+U+rVV10", "program": "The DFT code for the forces and phonopy 4.13 for the interpolation, with our own scripts for the force constants and sums", "known_error": "In our tests of r²SCAN on magnetic insulators, mostly with a U, the highest optical frequency at Γ, without any longitudinal shift, was typically 1% from the measured one and at worst 35% (17 crystals), and the entropy, which lacks the spins' part, up to 22% too low (4)."}, "notes": ["The force constants are from frozen waves at 4 distinct wavevectors, on a superlattice that is at least 12 Å across.", "The LO–TO splitting is from Born charges and ε∞ found by perturbation theory with PBEsol+U, on the crystal as relaxed in PBEsol+U, with a U of 3.5 eV on Fe, so the longitudinal modes and the highest frequency are less sure than the rest.", "The sums over the modes are given whether or not the crystal survives to each temperature, and leave out anharmonicity, thermal expansion and the spins' part.", "An instability between the calculated wavevectors could be missed, as could a weak one to a uniform strain.", "The Debye temperature is that of a Debye spectrum with the same mean frequency, and can lie far from the usual one, which rests on the sound waves.", "The dispersion's lines are in the reciprocal axes of the conventional cell, and run from Γ up to the wave that doubles the primitive cell. A point with * is interpolated, which is least sure for the lowest branches, and can make a real mode imaginary. At ζ = 0 the longitudinal modes have their shift for that direction.", "The values leave out spin–orbit coupling.", "The remaining notes are on the crystal's structure and ground state.", "In our tests on five chlorides and bromides, the gap in r²SCAN with a U was up to 1.5 eV too narrow.", "With spin–orbit coupling a gap in r²SCAN+U+rVV10 is usually too narrow, so it needn't be nearer the real one than the gap without.", "r²SCAN+U+rVV10 can choose the wrong magnetic order, or give one to a crystal that really has none."], "caution": "Some of these results are doubtful; see the notes after them.", "values": {"has_imaginary_modes": false, "highest_frequency_cm-1": 238, "optical_frequencies_at_gamma_cm-1": [21, 21, 40, 74, 74, 75, 75, 76, 77, 104, 104, 105, 105, 107, 108, 109, 109, 121, 121, 122, 122, 134, 134, 138, 138, 172, 174, 185, 185, 186, 186, 198, 201, 205, 206, 209, 209, 209, 209, 221, 221, 221, 221, 231, 238], "frequencies_at_zone_boundary_cm-1": {"A": [15, 15, 15, 15, 28, 28, 75, 75, 75, 75, 77, 77, 105, 105, 105, 105, 107, 107, 110, 110, 122, 122, 122, 122, 136, 136, 136, 136, 173, 173, 186, 186, 186, 186, 201, 201, 205, 205, 209, 209, 209, 209, 221, 221, 221, 221, 237, 237], "M": [36, 38, 45, 47, 52, 53, 69, 70, 79, 79, 83, 84, 88, 93, 94, 96, 97, 98, 100, 101, 116, 118, 122, 125, 137, 138, 141, 144, 172, 173, 186, 186, 186, 186, 202, 203, 203, 204, 209, 213, 218, 219, 222, 224, 227, 228, 228, 237], "L": [37, 37, 47, 47, 51, 51, 70, 70, 79, 79, 83, 83, 91, 91, 95, 95, 97, 97, 101, 101, 117, 117, 124, 124, 138, 138, 142, 142, 173, 173, 186, 186, 187, 187, 202, 202, 204, 204, 211, 211, 218, 218, 223, 223, 228, 228, 232, 232]}, "dispersion_cm-1": {"(ζ, 0, 0)": {"ζ = 0": [0, 0, 0, 21, 21, 40, 74, 74, 75, 76, 76, 77, 104, 105, 105, 105, 107, 108, 109, 109, 121, 121, 123, 125, 134, 135, 138, 138, 171, 174, 185, 185, 186, 186, 198, 201, 205, 206, 209, 209, 209, 219, 221, 221, 221, 231, 232, 238], "ζ = 1/4*": [20, 26, 34, 39, 46, 49, 69, 71, 76, 76, 77, 79, 90, 94, 99, 100, 108, 109, 111, 113, 116, 119, 120, 124, 136, 138, 138, 139, 173, 173, 186, 186, 186, 186, 201, 201, 204, 205, 208, 211, 215, 219, 222, 223, 224, 228, 232, 235], "ζ = 1/2": [36, 38, 45, 47, 52, 53, 69, 70, 79, 79, 83, 84, 88, 93, 94, 96, 97, 98, 100, 101, 116, 118, 122, 125, 137, 138, 141, 144, 172, 173, 186, 186, 186, 186, 202, 203, 203, 204, 209, 213, 218, 219, 222, 224, 227, 228, 228, 237]}, "(ζ, ζ, 0)": {"ζ = 0": [0, 0, 0, 21, 21, 40, 74, 74, 75, 76, 76, 77, 104, 105, 105, 105, 107, 108, 109, 109, 121, 121, 123, 125, 134, 135, 138, 138, 171, 174, 185, 185, 186, 186, 198, 201, 205, 206, 209, 209, 209, 219, 221, 221, 221, 231, 232, 238], "ζ = 1/3*": [48, 48, 51, 51, 60, 60, 60, 61, 73, 73, 74, 74, 92, 92, 96, 97, 97, 98, 111, 111, 115, 116, 117, 117, 139, 139, 144, 144, 172, 173, 186, 186, 186, 187, 203, 203, 208, 209, 209, 209, 215, 215, 225, 225, 225, 226, 232, 232], "ζ = 1/2": [36, 38, 45, 47, 52, 53, 69, 70, 79, 79, 83, 84, 88, 93, 94, 96, 97, 98, 100, 101, 116, 118, 122, 125, 137, 138, 141, 144, 172, 173, 186, 186, 186, 186, 202, 203, 203, 204, 209, 213, 218, 219, 222, 224, 227, 228, 228, 237]}, "(0, 0, ζ)": {"ζ = 0": [0, 0, 0, 21, 21, 40, 74, 74, 75, 75, 76, 77, 104, 104, 105, 105, 107, 108, 109, 109, 121, 121, 123, 123, 134, 134, 138, 138, 171, 174, 185, 185, 186, 186, 201, 201, 205, 206, 209, 209, 209, 209, 221, 221, 221, 221, 234, 238], "ζ = 1/4*": [8, 8, 15, 20, 20, 37, 74, 74, 75, 75, 77, 77, 104, 104, 105, 105, 107, 108, 109, 110, 121, 121, 122, 122, 134, 134, 138, 138, 172, 174, 185, 185, 186, 186, 201, 201, 205, 206, 209, 209, 209, 209, 221, 221, 221, 221, 235, 238], "ζ = 1/2": [15, 15, 15, 15, 28, 28, 75, 75, 75, 75, 77, 77, 105, 105, 105, 105, 107, 107, 110, 110, 122, 122, 122, 122, 136, 136, 136, 136, 173, 173, 186, 186, 186, 186, 201, 201, 205, 205, 209, 209, 209, 209, 221, 221, 221, 221, 237, 237]}}, "density_of_states": {"bin_width_cm-1": 20, "percent_of_modes": [1, 5, 7, 11, 12, 12, 9, 3, 4, 9, 16, 12]}, "mean_frequency_cm-1": 139, "mean_frequency_by_element_cm-1": {"Fe": 172, "Ir": 145, "Br": 132}, "debye_temperature_of_the_mean_frequency_K": 266, "widest_gap_cm-1": 27, "branch_groups": [{"branches": 24, "range_cm-1": [0, 125], "kinetic_energy_percent": {"Br": 79, "Ir": 12}}, {"branches": 4, "range_cm-1": [134, 144], "kinetic_energy_percent": {"Br": 98}}, {"branches": 2, "range_cm-1": [171, 175], "kinetic_energy_percent": {"Br": 100}}, {"branches": 4, "range_cm-1": [185, 187], "kinetic_energy_percent": {"Br": 97}}, {"branches": 14, "range_cm-1": [198, 238], "kinetic_energy_percent": {"Br": 52, "Fe": 27, "Ir": 21}}], "zero_point_energy_meV_per_atom": 25.8, "vibrational_free_energy_meV_per_atom": {"50 K": 25, "100 K": 19, "200 K": -5, "298 K": -40, "600 K": -192, "1000 K": -452}, "vibrational_entropy_J_per_K_mol_atoms": {"50 K": 5.9, "100 K": 15.4, "200 K": 29.7, "298 K": 39.0, "600 K": 56.0, "1000 K": 68.7}, "isochoric_heat_capacity_J_per_K_mol_atoms": {"50 K": 9.6, "100 K": 17.8, "200 K": 22.7, "298 K": 23.9, "600 K": 24.7, "1000 K": 24.8}, "isochoric_specific_heat_at_298_K_J_per_g_K": 0.262, "mean_on_site_force_constant_N_per_m": {"Fe": 111, "Ir": 308, "Br": 98}, "rms_displacement_along_one_axis_at_298_K_Å": {"Fe": 0.119, "Ir": 0.101, "Br": 0.123}, "rms_displacement_along_one_axis_at_0_K_Å": {"Fe": 0.048, "Ir": 0.032, "Br": 0.046}, "rms_displacement_by_axis_at_298_K_Å": {"Fe": {"c": 0.133, "perpendicular to c": 0.112}, "Ir": {"c": 0.111, "perpendicular to c": 0.095}, "Br": {"c": 0.131, "perpendicular to c": 0.119}}}, "structure": {"cell": {"a": 6.374, "c": 12.084}, "sites": [["Fe", "2a", 0, 0, 0.25], ["Ir", "2c", "1/3", "2/3", 0.25], ["Br", "12i", 0.0205, 0.3412, 0.1313]], "relaxed_in": "r²SCAN+U+rVV10 (U = 2.5 eV on Fe)", "starting_structure": "a calculated one, made by putting other elements into a structure from the Materials Project or the Crystallography Open Database and relaxing it with the learned potential PET-OMat"}, "ground_state": {"method": "r²SCAN+U+rVV10", "program": "dft", "energy_above_hull_meV_per_atom": 0, "magnetic_order": "antiferromagnetic"}, "notes_on_the_results": {"notes": ["The optical frequencies at Γ are without the shift of the longitudinal modes, which takes none above the highest.", "The zone's boundary is listed only where a wave doubles the cell. The softest mode there has 65% of its kinetic energy on Br and 27% on Ir, and moves the atoms mostly perpendicular to c.", "The displacements are rough, since they rest on long waves that slide layers, chains or molecules past one another.", "The forces are those of its calculated antiferromagnetic order at 0 K."]}, "run_times": {"this_property": ["r²SCAN+U+rVV10 single point, 40 runs (spin-polarised): from 20 s (16 atoms, 96 k-points) to 3.2 min (32 atoms, 48 k-points) on 16 vCPUs, summing to 48 min.", "PBEsol+U single point, 2 runs (16 atoms, spin-polarised): 11 s (32 k-points) and 77 s (144 k-points) on 4 vCPUs.", "PBEsol+U relaxation, 2 runs (16 atoms, spin-polarised): 41 s (108 k-points, 2 steps) and 43 s (48 k-points, 7 steps) on 4 vCPUs (Intel Xeon 6975P-C).", "PBEsol+U single point with band energies, 2 runs (16 atoms, 108 k-points, spin-polarised): 39 s (bands at 24 k-points) and 2.6 min (bands at 55 k-points) on 4 vCPUs (Intel Xeon).", "PBEsol+U DFPT permittivity and Born charges with their ground state (16 atoms, 75 k-points, further k-points of its own for the field's response, spin-polarised): 5.4 min on 4 vCPUs (Intel Xeon 6975P-C).", "phonopy, phonon spectrum and thermal properties from given force constants (16 atoms): 7 s on 4 vCPUs (Intel Xeon).", "phonopy, phonon density of states from given force constants (16 atoms): 4 s on 4 vCPUs (Intel Xeon).", "phonopy, phonon dispersion from given force constants (16 atoms): 2 s on 4 vCPUs (Intel Xeon).", "Together these used 14 vCPU-hours."]}}